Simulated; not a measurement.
{"formula": "CaAgAl4", "space_group": "C2/m", "property": "optical response and colour of a metal", "method": {"name": "r²SCAN", "program": "dft", "known_error": "In our tests on 21 metals, its reflectance near 633 nm missed the measured one by 4 percentage points in the median, but by 19 to 28 in copper, TiN and AuAl₂, and in an earlier test by 38 in VN."}, "notes": ["The spectrum is that of independent particles, without local fields or spin–orbit coupling. The free electrons' damping isn't calculated, but taken as 0.1 eV. The transitions between bands are smeared by 0.1 eV, and their lifetimes, which would smooth peaks and dips, are left out.", "A reflectance is a flat surface's at normal incidence, and the colour is that of its mirror reflection in daylight. They and ε are means over polarisations. The film is free-standing and has that mean ε, and the sunlight is AM1.5G. The sphere is far smaller than the wavelength, and a value for a range is a mean over photon energy.", "The lowest plasmon is taken as the first energy at which ε₁ rises through zero with an ε₂ under 2, or under 5 if that zero is sharp. The strongest peak of energy loss can lie far higher. Over 8 eV ε₁ often grazes zero, so the plasmon can be many eV wide, and another zero could have counted. Its energy hasn't been tested against measurement."], "structure": {"cell": {"a": 10.453, "b": 6.837, "c": 7.24, "beta": 111.46}, "sites": [["Ca", "4i", 0.1686, 0, 0.7911], ["Ag", "4i", 0.3957, 0, 0.2103], ["Al", "4g", 0, 0.2868, 0], ["Al", "4i", 0.1642, 0, 0.2516], ["Al", "8j", 0.113, 0.3038, 0.4423]], "relaxed_in": "r²SCAN", "starting_structure": "a calculated one from the Alexandria database"}, "values": {"unscreened_plasma_energy_of_free_electrons_eV": 4.25, "least_unscreened_plasma_energy_over_polarisations_eV": 3.88, "polarisation_of_plasmon_and_onset": "in the direction in which the crystal conducts best", "lowest_plasmon_eV": 13.08, "interband_onset_eV": null, "reflectance_percent": {"450 nm": 69, "550 nm": 68, "633 nm": 69, "650 nm": 68}, "permittivity_at_633_nm": {"ε1": -11, "ε2": 31}, "interband_ε2": {"0.5 eV": 94, "0.75 eV": 80, "1 eV": 59, "1.25 eV": 40, "1.5 eV": 37, "2 eV": 30, "3 eV": 14, "5 eV": 3.6}, "plasmonic_quality_−ε1/ε2_at_633_nm": 0.37, "colour_CIELAB": {"L*": 86, "a*": 0, "b*": 0, "C*": 0}, "sunlight_absorbed_by_an_opaque_piece_percent": 30, "daylight_through_a_10_nm_film_percent": 15, "width_of_hyperbolic_range_eV": 0.0, "absorption_of_a_small_sphere_in_water_um2_per_um3": {"400 to 700 nm": 11, "700 to 1350 nm": 3.3}, "mean_interband_ε2_from_800_to_2500_nm": 60}, "ground_state": {"method": "r²SCAN", "program": "dft", "energy_above_hull_meV_per_atom": 101, "magnetic_order": "none"}, "notes_on_the_results": {"notes": ["The free electrons' plasma energy is 4.25 eV (4.4 at 54° from c, 4.4 along b and 3.9 at 33° from a). The plasmon is given for light polarised in the direction in which the crystal conducts best. With the transitions between bands, the lowest plasmon lies at 13.08 eV, where that polarisation's ε₁ rises through zero and ε₂, with the free electrons' part, is 0.35.", "For light polarised in the direction in which the crystal conducts best, the ε₂ of the transitions between bands is already over 1 at 0.3 eV, the lowest energy that is looked at, so no onset is given. A clear window, in which it stays under 1 just above the plasmon, is looked for only where the plasmon lies under 5 eV.", "At 633 nm, depending on the polarisation, the reflectance runs from 65 to 71%, a contrast of 7 points by the unrounded values.", "The absorption of a small sphere of it in water has no strong, clear peak between 0.5 and 5 eV, but rises to 124 μm² per μm³ by 5 eV. The sphere's plasmon needs ε₁ near −3.5 and a small ε₂.", "From 1.27 eV to 1.91 eV, ε₁ is negative for one polarisation and positive for another, and that is the widest of several such stretches. But to count as hyperbolic it has to be larger in size than ε₂ in both, and no such range is 0.05 eV wide. Within that stretch it comes nearest at 1.52 eV, where ε is −22 + 43i at 34° from c and 4.8 + 33i at 12° from a."]}, "run_times": {"this_property": ["r²SCAN single point with independent-particle optics (12 atoms, 294 k-points, 122 bands, k·p interpolation between the k-points): 35 s on 16 vCPUs (AMD EPYC)."]}}